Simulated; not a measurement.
{"formula": "Ca4Al6O13", "space_group": "I-43m", "property": "Seebeck coefficient against doping and temperature", "of": {"carriers": "electrons"}, "method": {"name": "Boltzmann equation at a constant relaxation time, on r²SCAN's bands with spin–orbit coupling", "program": "The DFT code and BoltzTraP2 26.3.1"}, "notes": ["BoltzTraP2 interpolated the bands from 26 k-points that symmetry leaves distinct, and misses further points near the edges by about 1 meV.", "Each mass is that of one parabolic band with as many electrons and the same conductivity or Seebeck coefficient.", "While one sign of carrier conducts, the coefficient depends on how the relaxation time changes with energy, and not on its length. The second set of values has scattering in proportion to the density of states, which in doped crystals missed measurements by more, nearly always falling short, and sometimes had the wrong sign.", "The highest power factor is sought among the dopings of 10¹⁷ to 10²¹ per cm³ that give the coefficient the carriers' own sign, and leave the Fermi level within 0.5 eV of the gap.", "Doping only moves the Fermi level in the static crystal's bands, which is crude at 10²¹ per cm³. Phonon drag and polarons are left out, and whether the crystal can be so doped or so heated isn't calculated.", "The remaining notes are on the crystal's structure and ground state.", "The gap in r²SCAN is typically 20 to 30% too narrow, by our tests."], "caution": "Some of these results are doubtful; see the notes after them.", "values": {"net_doping_per_cm3": [1e+18, 1e+19, 1e+20, 1e+21], "seebeck_coefficient_microvolt_per_K": {"300 K": [-399, -208, -66, null], "600 K": [-489, -293, -120, null], "900 K": [-542, -345, -162, null]}, "seebeck_coefficient_with_scattering_by_density_of_states_microvolt_per_K": {"300 K": [-350, -166, -43, null], "600 K": [-440, -247, -85, null], "900 K": [-492, -296, -119, null]}, "conductivity_over_relaxation_time_1e18_per_ohm_m_s": {"300 K": [0.058, 0.58, 5.6, null], "600 K": [0.057, 0.57, 5.5, null], "900 K": [0.055, 0.55, 5.4, null]}, "fermi_level_above_the_conduction_band_bottom_eV": {"300 K": [-0.05, 0.02, 0.16, null], "600 K": [-0.16, -0.04, 0.14, null], "900 K": [-0.29, -0.11, 0.12, null]}, "conductivity_mass_in_electron_masses": {"300 K": [0.49, 0.49, 0.51, null], "600 K": [0.5, 0.5, 0.51, null], "900 K": [0.51, 0.51, 0.52, null]}, "seebeck_mass_in_electron_masses": {"300 K": [0.48, 0.48, 0.49, null], "600 K": [0.48, 0.48, 0.49, null], "900 K": [0.48, 0.49, 0.49, null]}, "highest_power_factor_over_relaxation_time_1e10_W_per_m_K2_s": {"300 K": 2.9, "600 K": 8.0, "900 K": 14}, "doping_at_that_power_factor_per_cm3": {"300 K": 3e+19, "600 K": 8e+19, "900 K": 1e+20}, "seebeck_coefficient_at_that_power_factor_microvolt_per_K": {"300 K": -131, "600 K": -135, "900 K": -135}, "gap_of_these_bands_eV": 4.5}, "structure": {"cell": {"a": 8.795}, "sites": [["Ca", "8c", 0.1538, 0.1538, 0.1538], ["Al", "12d", 0.25, 0.5, 0], ["O", "2a", 0, 0, 0], ["O", "24g", 0.1397, 0.1397, 0.4101]], "relaxed_in": "r²SCAN", "starting_structure": "a calculated one from the Materials Project"}, "ground_state": {"method": "r²SCAN", "program": "dft", "energy_above_hull_meV_per_atom": 38, "magnetic_order": "none"}, "notes_on_the_results": {"notes": ["The bands have a gap of 4.50 eV, against a gap of 4.51 eV without spin–orbit coupling.", "Within 0.3 eV of their bottom, the conduction bands have minima at Γ (one valley).", "A null Seebeck coefficient at one doping is where the Fermi level would lie over 0.5 eV beyond the gap, which wasn't calculated.", "The remaining notes are on the crystal's structure and ground state.", "Learned potentials relaxed some other structures of this formula and put them higher, and DFT didn't calculate them, so one may still be lower."], "on_the_method": {"known_error": "In our only tests with gaps over 1 eV in r²SCAN, on three oxides and TiCoSb, whose gaps reach 2.2 eV, it fell short of all 14 measured coefficients, typically by a third."}}, "run_times": {"this_property": ["r²SCAN+SOC single point with band energies, 3 runs (23 atoms, 3×3×3 k-mesh): from 13 s (bands at 10 k-points) to 46 s (bands at 40 k-points) on 16 vCPUs (AMD EPYC), summing to 74 s.", "BoltzTraP2, band interpolation and Boltzmann transport (23 atoms, 40 bands, 26 irreducible k-points): 10 s on 4 vCPUs (AMD EPYC).", "BoltzTraP2, band interpolation and search for valleys (23 atoms, 40 bands, 26 irreducible k-points): 3 s on 4 vCPUs (AMD EPYC).", "Together these used 21 vCPU-minutes."]}}